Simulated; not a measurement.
{"material": "amorphous Si₅₄B₂₇Zn₁₄Ca₅ oxide", "nominal_atomic_percent": {"B": 10.09, "Ca": 1.87, "O": 62.62, "Si": 20.19, "Zn": 5.23}, "how_its_cells_were_made": "The learned potential PET-MAD-S 1.6 cooled 6 melts of about 99 atoms (starting temperature 3800 to 4500 K) at 100 to 120 K/ps, with its pressure corrected to DFT's, to 45% of their starting temperature, and then to 300 K in a few ps. VASP, in r²SCAN+rVV10 without spin, then relaxed each glass's atoms and volume at 0 K. Springs kept the hot anions from pairing. So fast a quench leaves more disorder than a real glass has, and the composition may really crystallise or unmix.", "cell": "Number 1 of 6. One cell's values scatter about the glass's.", "atoms_in_the_cell": {"B": 10, "Ca": 2, "O": 62, "Si": 20, "Zn": 5}, "structure": {"method": "A learned potential's quench, last relaxed in r²SCAN+rVV10 by our DFT code.", "cubic_cell_side_angstrom": 11.188, "positions_angstrom": {"B": [[9.84, 3.9, 3.68], [10.56, 1.39, 1.52], [0.56, 5.28, 10.85], [1.31, 6.72, 3.66], [9.54, 7.43, 8.87], [0.97, 10.93, 2.56], [3.86, 3.6, 3.25], [3.29, 10.24, 9.06], [0.74, 11.14, 5.04], [8.42, 5.28, 1.88]], "Ca": [[7.68, 8.11, 11.14], [4.08, 10.09, 1.37]], "O": [[6.59, 9.05, 4.06], [6.96, 1.62, 1.93], [8.75, 3.8, 7.51], [6.83, 2.26, 8.3], [7.55, 4.23, 9.91], [8.12, 11.16, 4.08], [1.31, 4.23, 0.05], [7.15, 1.11, 10.59], [11.04, 3.21, 3.55], [10.92, 11.05, 10.61], [1.63, 0.37, 5.97], [10.9, 2.73, 6.48], [9.07, 0.8, 8.87], [4.93, 2.75, 3.21], [5.21, 3.74, 0.03], [2.26, 1.86, 10.55], [10.98, 2.39, 9.83], [8.21, 7.42, 8.74], [1.83, 3.67, 5.21], [5.03, 7.12, 4.63], [2.61, 7.16, 3.81], [5.55, 8.61, 0.51], [0.45, 0.4, 8.24], [2.59, 3.18, 2.86], [8.06, 10.42, 0.92], [6.1, 6.2, 11.06], [6.39, 4.93, 7.65], [1.33, 10.8, 3.85], [0.25, 7.51, 3.83], [9.13, 3.84, 4.84], [6.2, 8.63, 6.67], [10.46, 6.99, 7.93], [9.3, 1.58, 1.03], [10.69, 8.58, 1.3], [10.83, 0.25, 2.29], [10.0, 7.92, 10.12], [4.06, 4.86, 3.71], [3.23, 8.92, 8.63], [1.82, 10.59, 1.6], [3.6, 7.11, 10.67], [3.08, 0.06, 8.14], [4.45, 1.08, 1.17], [1.39, 8.56, 10.52], [11.09, 5.24, 9.66], [5.46, 0.07, 3.25], [1.14, 5.4, 3.26], [7.47, 4.52, 1.3], [8.56, 6.64, 1.69], [0.88, 4.93, 7.21], [6.12, 11.03, 5.77], [9.41, 4.68, 2.65], [0.47, 6.38, 0.46], [2.04, 2.45, 7.53], [10.58, 11.05, 5.23], [1.86, 6.71, 8.74], [8.44, 10.14, 6.49], [0.41, 2.16, 1.18], [3.42, 10.48, 10.38], [7.6, 6.87, 5.39], [6.74, 10.79, 8.39], [8.68, 1.55, 6.06], [4.44, 6.75, 1.98]], "Si": [[1.35, 3.87, 3.67], [7.31, 3.84, 8.33], [2.59, 7.83, 9.64], [0.94, 2.69, 10.94], [9.02, 0.08, 5.46], [6.54, 4.6, 11.14], [9.34, 3.01, 6.23], [0.07, 7.88, 11.17], [4.05, 6.46, 3.54], [1.14, 3.46, 6.63], [1.82, 0.82, 7.49], [6.57, 10.65, 4.25], [6.38, 7.85, 5.16], [7.45, 0.95, 9.01], [10.59, 0.87, 9.37], [0.48, 5.98, 8.33], [6.85, 10.11, 6.91], [4.9, 7.15, 0.47], [7.85, 0.84, 0.84], [5.42, 1.47, 2.37]], "Zn": [[10.04, 7.19, 2.72], [1.68, 11.1, 10.95], [9.94, 10.23, 0.92], [4.0, 2.39, 11.04], [7.44, 6.45, 7.24]]}}, "density": {"method": "The volume that VASP's r²SCAN+rVV10 gave after the learned potential's quench.", "known_error": "It was 4% from the measured density (root mean square) in 45 oxide glasses and dense films.", "g_per_cm3": 2.45}, "thermal_conductivity": {"method": "Calculated by the harmonic theory of Allen and Feldman, in r²SCAN+rVV10 without spin, by our plane-wave PAW DFT code. That relaxed the cell's atoms again at its volume, to 0.003 eV/Å, and found its force constants by perturbation theory, at 500 eV and Γ. They were interpolated to 4×4×4 wavevectors, with the long-ranged forces of the Born charges. A mode's diffusivity sums its couplings to the others by the heat flux, and we gave that sum's delta function a Gaussian's standard deviation of 1.6 meV, which is four spacings of the lower half of the modes. The modes have Bose–Einstein statistics, and the structure is frozen at every temperature. Anharmonicity, the long free paths of sound waves, any electrons' heat and a film's interfaces are left out.", "known_error": "It usually reads low, and it failed its check on films. For about 55 bulk oxide glasses at room temperature, it gave a median 0.8 of the measured value, and 0.65 to 1.1 for eight in ten. About a quarter of those were measured as diffusivities, which we multiplied by our own heat capacities. For 19 oxide and nitride films the median was 0.8 too, but that range was 0.5 to 1.6, and it predicted the changes between one laboratory's films no better than assuming none. In–Zn and In–Ga–Zn oxides read 0.45 to 0.75, and no oxide of Hf or Zr could be checked. Other temperatures are nearly unchecked, and the cold values can be much lower still, as Si₃N₄'s was at 100 K.", "at_300_k_w_per_m_k": 0.623, "along_x_y_and_z_at_300_k_w_per_m_k": [0.636, 0.597, 0.637], "by_temperature_w_per_m_k": {"100 K": 0.332, "150 K": 0.441, "200 K": 0.519, "250 K": 0.578, "300 K": 0.623, "400 K": 0.688, "500 K": 0.73, "600 K": 0.759}}, "dielectric_response": {"method": "Perturbation theory in r²SCAN+rVV10 by our DFT code, on a shifted 2×2×2 mesh, with the ions' part from the harmonic modes at Γ. One soft mode can dominate that part in a cell.", "known_error": "These weren't themselves checked against measurements. In 356 oxide cells both constants were a median 2% above those of a method in VASP, whose static constant erred by about 25% against measured oxides. That one was 1.6 to 1.8 times too high for five of nine films with much La or Zr, and only 0.4 to 0.6 of the four highest measured constants, those of Nb₂O₅, SrTa₂O₆, LaLuO₃ and a bismuth borate.", "electronic_dielectric_constant": 2.28, "static_dielectric_constant": 4.55, "mean_born_charges_e": {"B": 2.19, "Ca": 2.37, "O": -1.6, "Si": 3.16, "Zn": 1.87}}, "run_times": ["r²SCAN+rVV10 relaxation, perturbation theory with a field and Allen–Feldman sums in our DFT code (99 atoms): 531 s on 16 vCPUs (AMD EPYC)."]}